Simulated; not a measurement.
{"formula": "CuInTe2", "space_group": "I-42d", "property": "sound speeds, the Debye temperature, and rough estimates of the thermal conductivity", "method": {"name": "Christoffel's equation for sound, starting from the crystal as relaxed in r²SCAN", "program": "dft", "run_in": "r²SCAN", "by_quantity": ["Debye temperature, longitudinal speed of sound, transverse speed of sound: r²SCAN, from the elastic constants"], "in_general": "The elastic constants, from strained cells in the ground state's own method, give the speeds and the Debye temperature. Cahill's model gives the conductivity of a glass, and Slack's formula a rough one for the crystal, with no scattering calculated and the anharmonicity guessed from Poisson's ratio. In our test on 51 measured crystals, with r²SCAN's elastic constants, Slack's was typically off by a factor of 2.6, either way. The ground state's own program gives the stresses. Our own scripts fit the elastic constants to them, and apply the published formulas."}, "values": {"longitudinal_sound_speed_of_a_polycrystal_in_km/s": 3.63, "shear_sound_speed_of_a_polycrystal_in_km/s": 1.92, "Debye_mean_of_the_sound_speeds_in_km/s": 2.12, "highest_sound_speed_in_any_direction_in_km/s": 3.87, "lowest_sound_speed_in_any_direction_in_km/s": 1.51, "acoustic_impedance_of_a_polycrystal_in_MRayl": 21.6, "Debye_temperature_from_the_elastic_constants_in_K": 203, "least_lattice_thermal_conductivity_at_300_K_by_Cahill's_model_in_W/(m_K)": 0.41, "lattice_thermal_conductivity_at_300_K_by_Slack's_formula_in_W/(m_K)": 2.2}, "structure": {"cell": {"a": 6.232, "c": 12.488}, "sites": [["Cu", "4a", 0, 0, 0], ["In", "4b", 0, 0, 0.5], ["Te", "8d", 0.2164, 0.25, 0.125]], "relaxed_in": "r²SCAN", "starting_structure": "a measured one from the Crystallography Open Database"}, "notes_on_the_results": {"notes": ["Sound, from the elastic constants by the DFT code's r²SCAN: in a polycrystal 3.63 km/s lengthwise and 1.92 in shear, from a bulk modulus of 49.1 GPa, a shear modulus of 21.9 GPa and a density of 5.94 g/cm³. Its acoustic impedance is 21.6 MRayl.", "The three waves' speeds in km/s are 3.37, 2.26 and 2.24 along a; 3.36, 2.24 and 2.24 along c. Over all directions they range from 1.51 to 3.87.", "Debye temperature: 203 K, from a mean speed of 2.12 km/s, which is over the single crystal's directions and weights the slowest waves most.", "Cahill's model gives 0.41 W/(m K) at 300 K for the conductivity that its lattice would have as a glass, which is roughly the least that it could have.", "Slack's formula gives 2.2 W/(m K) at 300 K, for 8 atoms in the primitive cell and a Grüneisen parameter of 1.81, which is only guessed from Poisson's ratio, 0.31. No scattering of phonons was calculated."]}, "run_times": {"this_calculation": ["r²SCAN relaxation in a fixed cell for the elastic constants, 4 runs (8 atoms, 11×11×11 k-mesh): from 3.6 min (6 steps) to 8.8 min (5 steps) on 16 vCPUs (Intel Xeon), summing to 27 min."]}}